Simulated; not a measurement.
{"formula": "Nb5Bi", "space_group": "Cmmm", "property": "surface energy and work function", "of": {"face": "(1 3 0)", "termination": "half a plane of Nb, with Nb at 0.09 Å and Nb2Bi at 1.64 Å beneath it as cut"}, "method": {"name": "r²SCAN on a slab", "program": "dft", "known_error": "In our r²SCAN tests, work functions were 0.2 eV too low on average and up to 0.7 (37 faces of 16 crystals), and five elements' mean surface energies within 21% of measurement; compounds' are untested."}, "notes": ["The surface stress is rough: in our test on one face of a metal, it went from 0.8 to 1.9 N/m with the mesh and the thickness.", "The cut leaves half of one plane on each side, and a face that ends in a whole plane can have very different values.", "The cut breaks 34.5 Nb–Nb (2.87 to 3.37 Å) and 23.0 Nb–Bi (2.92 to 3.24 Å) bonds per nm², for the two new faces together.", "The slab is bare and stoichiometric. A learned potential (PET-OMat) chose its cut and starting positions, from which r²SCAN relaxed it. A reconstruction may have been missed, and no other thickness was tried.", "The values leave out spin–orbit coupling."], "values": {"surface_energy_J_per_m2": 1.79, "work_function_eV": 3.65, "tensile_surface_stress_averaged_over_directions_N_per_m": 2.6, "outer_atoms_move_out_from_slab_middle_A": {"Nb": -0.18}}, "structure": {"cell": {"a": 4.649, "b": 13.854, "c": 3.543}, "sites": [["Nb", "2a", 0, 0, 0], ["Nb", "4i", 0, 0.3242, 0], ["Nb", "4j", 0, 0.1631, 0.5], ["Bi", "2c", 0.5, 0, 0.5]], "relaxed_in": "r²SCAN", "starting_structure": "a calculated one from the Alexandria database", "slab": {"atoms": 60, "thickness_A": 16.4, "surface_cell": {"a": 3.54, "b": 19.66, "gamma": 90.0}}}, "ground_state": {"method": "r²SCAN", "program": "dft", "energy_above_hull_meV_per_atom": 55, "magnetic_order": "none"}, "notes_on_the_results": {"notes": ["Another cut of this face gives 1.82 J/m², as the mean of its two sides."]}, "run_times": {"this_property": ["The learned potential PET-OMat, first guess at the structure, which DFT may not use (6 atoms): 11 s on 4 vCPUs (Intel Xeon).", "The learned potential PET-OMat, screening and relaxations of candidate slabs, 3 runs (at most 112 atoms): from 49 s (1 face) to 3.2 min (13 faces) on 16 vCPUs (AMD EPYC), summing to 5.0 min.", "r²SCAN relaxation in a fixed cell (12 atoms, 88 k-points, cell with vacuum, 4 steps): 31 s on 4 vCPUs (Intel Xeon 6975P-C).", "r²SCAN relaxation in a fixed cell, 4 runs (cell with vacuum): from 35 s (24 atoms, 55 k-points, 6 steps) to 87 s (30 atoms, 44 k-points, 6 steps) on 16 vCPUs (AMD EPYC), summing to 4.6 min.", "r²SCAN single point, 5 runs: from 45 s (12 atoms, 192 k-points, cell with vacuum) to 3.2 min (48 atoms, 64 k-points, cell with vacuum) on 4 vCPUs, summing to 8.5 min.", "r²SCAN single point, 5 runs: from 8 s (6 atoms, 1,920 k-points) to 1.7 min (60 atoms, 48 k-points, cell with vacuum) on 16 vCPUs, summing to 4.5 min.", "Together these used 4.4 vCPU-hours.", "These runs were for 5 cuts of its faces together."]}}